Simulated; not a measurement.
{"material": "amorphous Zn₅₅In₁₆Sn₁₅Si₁₄ oxide", "nominal_atomic_percent": {"In": 6.75, "O": 57.81, "Si": 5.91, "Sn": 6.33, "Zn": 23.21}, "how_its_cells_were_made": "The learned potential PET-MAD-S 1.6 cooled 6 melts of about 99 atoms (starting temperature 2400 to 3000 K) at 54 to 66 K/ps, with its pressure corrected to DFT's, to 45% of their starting temperature, and then to 300 K in a few ps. VASP, in r²SCAN+rVV10 without spin, then relaxed each glass's atoms and volume at 0 K. Springs kept the hot anions from pairing. So fast a quench leaves more disorder than a real glass has, and the composition may really crystallise or unmix.", "cell": "Number 5 of 6. One cell's values scatter about the glass's.", "atoms_in_the_cell": {"In": 8, "O": 57, "Si": 5, "Sn": 6, "Zn": 23}, "structure": {"method": "A learned potential's quench, last relaxed in r²SCAN+rVV10 by our DFT code.", "cubic_cell_side_angstrom": 10.736, "positions_angstrom": {"In": [[2.95, 1.54, 6.91], [0.46, 2.85, 0.55], [8.3, 2.49, 9.42], [6.73, 10.3, 3.32], [6.0, 4.25, 6.71], [10.52, 1.08, 7.87], [9.71, 6.75, 0.25], [9.54, 8.22, 3.52]], "O": [[4.23, 10.59, 10.66], [10.33, 10.32, 6.36], [10.24, 0.86, 1.34], [4.24, 3.8, 2.95], [4.51, 3.09, 7.59], [1.0, 7.06, 10.37], [5.11, 5.83, 4.06], [7.01, 10.32, 0.24], [8.16, 0.5, 4.45], [2.38, 4.91, 8.11], [9.5, 8.72, 10.51], [1.4, 3.59, 2.74], [2.11, 4.14, 0.05], [10.41, 2.81, 9.29], [4.34, 10.73, 7.44], [5.68, 1.12, 2.35], [7.61, 4.01, 8.15], [3.0, 0.03, 3.04], [8.74, 5.31, 9.99], [4.06, 8.28, 5.54], [8.16, 9.07, 2.31], [9.51, 7.28, 5.26], [9.05, 0.49, 9.23], [1.02, 2.55, 6.66], [7.66, 2.53, 0.71], [9.96, 5.28, 7.61], [6.46, 7.1, 10.57], [8.07, 3.21, 3.42], [0.58, 1.31, 4.18], [3.04, 6.3, 2.49], [8.98, 2.08, 6.47], [6.08, 8.87, 8.24], [10.65, 4.55, 4.86], [7.61, 6.6, 7.89], [1.53, 7.26, 6.94], [10.53, 6.8, 2.22], [6.8, 8.37, 5.05], [5.17, 10.68, 4.76], [6.47, 2.28, 5.81], [5.32, 8.81, 2.39], [7.21, 4.92, 1.82], [1.27, 10.26, 8.8], [6.48, 1.45, 9.23], [4.56, 2.81, 0.15], [1.75, 9.26, 1.18], [9.72, 4.05, 1.47], [5.03, 5.11, 9.6], [2.04, 1.5, 1.02], [7.46, 5.0, 5.4], [5.07, 6.11, 6.97], [3.22, 2.26, 5.01], [2.46, 2.03, 8.87], [3.73, 7.74, 9.05], [7.19, 0.06, 6.88], [0.38, 9.61, 3.83], [2.7, 5.07, 4.87], [1.99, 10.47, 5.84]], "Si": [[3.67, 5.23, 3.53], [8.2, 3.59, 1.86], [8.53, 5.36, 8.38], [7.75, 1.22, 5.81], [0.51, 10.68, 5.09]], "Sn": [[1.12, 0.2, 2.3], [5.78, 1.25, 0.37], [5.65, 9.47, 6.32], [1.49, 3.22, 4.72], [3.53, 3.73, 9.33], [5.59, 6.91, 8.76]], "Zn": [[4.43, 1.65, 3.7], [1.78, 7.18, 1.44], [8.96, 10.41, 0.59], [0.68, 3.99, 8.07], [2.48, 0.61, 10.09], [0.64, 9.06, 10.2], [0.06, 5.01, 2.9], [3.77, 9.64, 1.6], [2.12, 6.64, 8.88], [5.24, 7.69, 3.96], [3.35, 9.79, 4.6], [8.93, 3.67, 5.23], [7.43, 10.22, 8.91], [6.71, 8.52, 0.98], [3.27, 6.47, 6.28], [5.67, 1.5, 7.53], [7.73, 6.9, 5.9], [6.55, 4.59, 3.68], [4.26, 9.56, 9.03], [3.11, 3.24, 1.51], [0.11, 6.22, 6.09], [1.31, 9.11, 7.21], [6.12, 5.23, 0.37]]}}, "density": {"method": "The volume that VASP's r²SCAN+rVV10 gave after the learned potential's quench.", "known_error": "It was 4% from the measured density (root mean square) in 45 oxide glasses and dense films.", "g_per_cm3": 5.62}, "thermal_conductivity": {"method": "Calculated by the harmonic theory of Allen and Feldman, in r²SCAN+rVV10 without spin, by our plane-wave PAW DFT code. That relaxed the cell's atoms again at its volume, to 0.003 eV/Å, and found its force constants by perturbation theory, at 500 eV and Γ. They were interpolated to 4×4×4 wavevectors, with the long-ranged forces of the Born charges. A mode's diffusivity sums its couplings to the others by the heat flux, and we gave that sum's delta function a Gaussian's standard deviation of 1.1 meV, which is four spacings of the lower half of the modes. The modes have Bose–Einstein statistics, and the structure is frozen at every temperature. Anharmonicity, the long free paths of sound waves, any electrons' heat and a film's interfaces are left out.", "known_error": "It usually reads low, and it failed its check on films. For about 55 bulk oxide glasses at room temperature, it gave a median 0.8 of the measured value, and 0.65 to 1.1 for eight in ten. About a quarter of those were measured as diffusivities, which we multiplied by our own heat capacities. For 19 oxide and nitride films the median was 0.8 too, but that range was 0.5 to 1.6, and it predicted the changes between one laboratory's films no better than assuming none. In–Zn and In–Ga–Zn oxides read 0.45 to 0.75, and no oxide of Hf or Zr could be checked. Other temperatures are nearly unchecked, and the cold values can be much lower still, as Si₃N₄'s was at 100 K.", "at_300_k_w_per_m_k": 0.664, "along_x_y_and_z_at_300_k_w_per_m_k": [0.646, 0.652, 0.695], "by_temperature_w_per_m_k": {"100 K": 0.393, "150 K": 0.504, "200 K": 0.578, "250 K": 0.629, "300 K": 0.664, "400 K": 0.708, "500 K": 0.731, "600 K": 0.745}}, "dielectric_response": {"method": "Perturbation theory in r²SCAN+rVV10 by our DFT code, on a shifted 2×2×2 mesh, with the ions' part from the harmonic modes at Γ. One soft mode can dominate that part in a cell.", "known_error": "These weren't themselves checked against measurements. In 356 oxide cells both constants were a median 2% above those of a method in VASP, whose static constant erred by about 25% against measured oxides. That one was 1.6 to 1.8 times too high for five of nine films with much La or Zr, and only 0.4 to 0.6 of the four highest measured constants, those of Nb₂O₅, SrTa₂O₆, LaLuO₃ and a bismuth borate.", "electronic_dielectric_constant": 3.89, "static_dielectric_constant": 11.7, "mean_born_charges_e": {"In": 3.2, "O": -1.99, "Si": 3.18, "Sn": 3.95, "Zn": 2.11}}, "run_times": ["r²SCAN+rVV10 relaxation, perturbation theory with a field and Allen–Feldman sums in our DFT code (99 atoms): 620 s on 16 vCPUs (AMD EPYC)."]}